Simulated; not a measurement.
{"formula": "HfZrCuSi4", "space_group": "Cmcm", "property": "orbital make-up of the electronic states", "method": {"name": "r²SCAN, with Löwdin's projections of the states", "program": "our DFT code", "known_error": "In our tests on 61 crystals, our DFT code and VASP agreed within 0.05 eV on a centre and 1 point on a share nine times in ten, but another choice of orbitals often changes a share by 10 to 60% of itself, and typically moves a centre by 0.1 eV, or by 0.3 for an early metal's d and 0.7 for a metal's p."}, "notes": ["Our DFT code projects the states on free atoms' orbitals, made orthogonal by Löwdin's method, and our own script averages over energy, so counts and shares are approximate.", "A shell's centre is the mean energy of the middle 80% of its filled states, over all its element's atoms, and its marks are the means around their 10% and 90% points. Its count includes its share of the bonds, so a formally empty shell has one too.", "Energies are from the Fermi level, and states are counted down to −12 eV, or −17 for Hf 5d, Zr 4d and Si 3p. A shell may have gaps between its marks, so its centre is a mean and needn't be a level. Weight in a distant band can pull a mark far out, and the centre too.", "Densities of states are of both spins, and are converged to about 5%, except beside narrow peaks and in dips. Those at the Fermi level are averaged over about 0.1 eV, so beside a steep edge they take in its tail.", "The rest of the states lies in shells that aren't named, such as most elements' outer s, or in no orbital, as between the atoms. Most metals' empty p shells aren't projected on, so their neighbours' counts and shares take in part of that weight.", "These states are calculated without spin–orbit coupling, which would split Hf 5d."], "structure": {"cell": {"a": 3.676, "b": 32.714, "c": 3.666}, "sites": [["Hf", "4c", 0, 0.0461, 0.25], ["Zr", "4c", 0, 0.3242, 0.25], ["Cu", "4c", 0, 0.75, 0.25], ["Si", "4c", 0, 0.2038, 0.25], ["Si", "4c", 0, 0.476, 0.25], ["Si", "4c", 0, 0.6111, 0.25], ["Si", "4c", 0, 0.8887, 0.25]], "relaxed_in": "r²SCAN", "starting_structure": "a calculated one, made by putting other elements into a structure from the Materials Project or the Crystallography Open Database and relaxing it with the learned potential PET-OMat"}, "values": {"filled_shells": {"Hf 5d": {"electrons_per_atom": 3.4, "centre_eV": -3.15, "lower_mark_eV": -8.1, "upper_mark_eV": -0.9}, "Zr 4d": {"electrons_per_atom": 3.4, "centre_eV": -2.38, "lower_mark_eV": -6.8, "upper_mark_eV": -0.4}, "Cu 3d": {"electrons_per_atom": 9.7, "centre_eV": -3.68, "lower_mark_eV": -5.0, "upper_mark_eV": -2.2}, "Si 3p": {"electrons_per_atom": 2.8, "centre_eV": -3.65, "lower_mark_eV": -8.1, "upper_mark_eV": -1.1}}, "states_at_the_fermi_level_per_eV_per_atom": 0.25, "mean_states_per_eV_per_atom_in_ranges_from_the_fermi_level": {"−1.5 to 0 eV": 0.43, "−0.3 to 0 eV": 0.3, "0 to 0.3 eV": 0.19, "0 to 1.5 eV": 0.27}, "shares_at_the_fermi_level_percent": {"Si 3p": 36, "Zr 4d": 31, "Hf 5d": 20, "Cu 3d": 5, "the rest": 8}, "states_at_the_fermi_level_per_eV_per_atom_of_its_element": {"Hf 5d": 0.36, "Zr 4d": 0.54, "Cu 3d": 0.09, "Si 3p": 0.16}}, "ground_state": {"method": "r²SCAN", "program": "our DFT code", "energy_above_hull_meV_per_atom": 7, "magnetic_order": "none"}, "notes_on_the_results": {"notes": ["Within 1.5 eV of the Fermi level the density of states, per eV and atom and averaged over about 0.1 eV, is highest (0.62) at the lower end of that range. Within 1.5 eV of the Fermi level it is lowest (0.13) at +0.30 eV."]}, "run_times": {"this_property": ["Our DFT code, r²SCAN single point with density of states (14 atoms, 10×10×10 k-mesh, 18×18×18 k-mesh for the density of states): 99 s on 16 vCPUs (AMD EPYC)."]}}